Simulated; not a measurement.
{"formula": "Ho2YbSe4", "space_group": "Pnma", "property": "band gap", "method": {"name": "HSE06, without phonons or spin–orbit coupling", "program": "our DFT code", "known_error": "We have no test on a narrow gap among heavy atoms with 4f electrons in the core, and in our tests on 56 compounds of Tl, Pb or Bi, HSE06 without spin–orbit coupling missed the measured gap by 0.5 eV on average, and was usually too wide."}, "notes": ["Real 4f levels can lie within the gap, and absorb light below it.", "The remaining notes are on the crystal's structure and ground state.", "Ho is calculated as trivalent, with its 4f electrons held in the core, so their moment and levels are left out. Its PAW file is pslibrary's, regenerated with an added f projector that was set by agreement with VASP.", "r²SCAN binds trivalent Yb too weakly, by about 0.6 eV for each Yb atom beyond its usual error, and divalent YbCl₂ by 0.4, in our tests against measurement.", "The ground state's values with spin–orbit coupling are our DFT code's without it, plus the changes that VASP finds in r²SCAN, since our DFT code can't add it with our PAW files that hold 4f electrons in the core."], "caution": "Some of these results are doubtful; see the notes after them.", "values": {"band_gap_eV": 1.0, "gap_type": "direct", "valence_top_at": "Γ", "conduction_bottom_at": "Γ", "least_direct_gap_eV": 1.0, "band_gap_with_spin_orbit_eV": null}, "structure": {"cell": {"a": 13.306, "b": 3.986, "c": 13.531}, "sites": [["Ho", "4c", 0.108, 0.25, 0.0797], ["Ho", "4c", 0.1477, 0.25, 0.6998], ["Yb", "4c", 0.3692, 0.25, 0.9151], ["Se", "4c", 0.0346, 0.25, 0.8792], ["Se", "4c", 0.2144, 0.25, 0.2632], ["Se", "4c", 0.2552, 0.25, 0.5199], ["Se", "4c", 0.4719, 0.25, 0.1138]], "relaxed_in": "r²SCAN+rVV10", "starting_structure": "a calculated one from the Materials Project"}, "ground_state": {"method": "r²SCAN+rVV10", "program": "our DFT code", "energy_above_hull_meV_per_atom": 0, "band_gap_eV": 0.0, "band_gap_with_spin_orbit_eV": 0.0, "magnetic_order_without_the_4f_moments_of_Ho": "none"}, "notes_on_the_results": {"notes": ["The structure was relaxed as a metal's, since r²SCAN+rVV10 leaves it no gap.", "The gap with spin–orbit coupling isn't calculated, since our PAW files with 4f electrons in the core are only scalar-relativistic. The change that VASP finds in the ground state's gap can't stand in for it, since that gap is closed or may be inverted.", "Spin–orbit coupling, which is left out, may narrow this gap, or close or invert one so narrow.", "The remaining notes are on the crystal's structure and ground state.", "r²SCAN puts ytterbium's filled 4f states too high, which often closes a gap. In that functional the crystal's electrons nearly fill whole bands, so the real one may well be a semiconductor.", "Spin–orbit coupling takes the ground state's density of states at the Fermi level from 0.36 to 0.71 per eV per atom. So large a change may come from a sharp peak, and is then unreliable."]}, "run_times": {"this_property": ["Our DFT code, HSE06 single point with band energies (28 atoms, 12 k-points, bands at 5 k-points): 11 min on 32 vCPUs (Intel Xeon)."]}}